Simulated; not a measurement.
{"series": "Responses to fields and strains: Al0.67Sc0.33N with 6 X on cation sites and 2 cation vacancies, in a cell of 48 formula units, stress-free", "what_changes": "the element X", "about": "These values are gathered from the members' own records, and the series may have further members that aren't given here. A pair of members is compared in the methods that have both. The methods disagree on it if two put it in opposite orders, each by more than any stated margin, and it's otherwise too close to tell if one is within that margin. Signs are counted likewise. A percentage is null where the mean size is within the margin. Agreement between methods doesn't show that they're right.", "quantities": [{"quantity": "the wurtzite phase's static permittivity along c", "methods_and_checks": ["DFT, for one domain at 0 K, from structures that the learned potential PET-MAD proposed. Each functional has its own relaxations. Against measurements, the static permittivity of stress-free cells in r²SCAN+rVV10 had errors of −35 to +15% (9 values) in AlN and its alloys."], "members": [{"member": "Hf", "r²SCAN+rVV10": 19.16, "r²SCAN": 18.99, "PBEsol": 22.42, "LDA": 22.88, "HSE06": 19.07}, {"member": "Ti", "r²SCAN+rVV10": 20.15, "r²SCAN": 20.1, "HSE06": 20.02}, {"member": "Si", "r²SCAN+rVV10": 12.79, "r²SCAN": 12.81, "PBEsol": 13.71, "LDA": 13.47, "HSE06": 12.56}, {"member": "Ge", "r²SCAN+rVV10": 13.16, "r²SCAN": 13.12, "PBEsol": 14.11, "LDA": 13.91, "HSE06": 12.81}], "agreement": {"margin": 0.05, "all methods": {"on_each_member's_sign": {"agree": 4, "disagree": 0}, "on_each_pair's_order": {"agree": 6, "disagree": 0}}, "r²SCAN against r²SCAN+rVV10": {"on_each_member's_sign": {"agree": 4, "disagree": 0}, "on_each_pair's_order": {"agree": 6, "disagree": 0}, "mean_difference": -0.06, "mean_absolute_difference_as_percent_of_the_mean_size": 0.4, "mean_absolute_difference_in_changes_between_members_as_percent_of_their_mean_size": 2.1}, "HSE06 against r²SCAN+rVV10": {"on_each_member's_sign": {"agree": 4, "disagree": 0}, "on_each_pair's_order": {"agree": 6, "disagree": 0}, "mean_difference": -0.2, "mean_absolute_difference_as_percent_of_the_mean_size": 1.2, "mean_absolute_difference_in_changes_between_members_as_percent_of_their_mean_size": 3.1}, "PBEsol against r²SCAN+rVV10": {"on_each_member's_sign": {"agree": 3, "disagree": 0}, "on_each_pair's_order": {"agree": 3, "disagree": 0}, "mean_difference": 1.71, "mean_absolute_difference_as_percent_of_the_mean_size": 11.4, "mean_absolute_difference_in_changes_between_members_as_percent_of_their_mean_size": 36.7}, "LDA against r²SCAN+rVV10": {"on_each_member's_sign": {"agree": 3, "disagree": 0}, "on_each_pair's_order": {"agree": 3, "disagree": 0}, "mean_difference": 1.72, "mean_absolute_difference_as_percent_of_the_mean_size": 11.4, "mean_absolute_difference_in_changes_between_members_as_percent_of_their_mean_size": 47.7}}}, {"quantity": "the wurtzite phase's e33, in C/m²", "methods_and_checks": ["DFT, for one domain at 0 K, from structures that the learned potential PET-MAD proposed. Each functional has its own relaxations. Against measurements, the constants e of stress-free cells in r²SCAN+rVV10 had errors of −13 to +24% (14 values) in AlN and its alloys."], "members": [{"member": "Hf", "r²SCAN+rVV10": 3.42, "r²SCAN": 3.29, "PBEsol": 4.01, "LDA": 4.32, "HSE06": 3.44}, {"member": "Ti", "r²SCAN+rVV10": 3.58, "r²SCAN": 3.39, "HSE06": 3.56}, {"member": "Si", "r²SCAN+rVV10": 2.16, "r²SCAN": 2.09, "PBEsol": 2.3, "LDA": 2.41, "HSE06": 2.17}, {"member": "Ge", "r²SCAN+rVV10": 2.28, "r²SCAN": 2.2, "PBEsol": 2.41, "LDA": 2.53, "HSE06": 2.27}], "agreement": {"margin": 0.015, "all methods": {"on_each_member's_sign": {"agree": 4, "disagree": 0}, "on_each_pair's_order": {"agree": 6, "disagree": 0}}, "r²SCAN against r²SCAN+rVV10": {"on_each_member's_sign": {"agree": 4, "disagree": 0}, "on_each_pair's_order": {"agree": 6, "disagree": 0}, "mean_difference": -0.117, "mean_absolute_difference_as_percent_of_the_mean_size": 4.1, "mean_absolute_difference_in_changes_between_members_as_percent_of_their_mean_size": 7.6}, "HSE06 against r²SCAN+rVV10": {"on_each_member's_sign": {"agree": 4, "disagree": 0}, "on_each_pair's_order": {"agree": 6, "disagree": 0}, "mean_difference": 0.0, "mean_absolute_difference_as_percent_of_the_mean_size": 0.5, "mean_absolute_difference_in_changes_between_members_as_percent_of_their_mean_size": 2.6}, "PBEsol against r²SCAN+rVV10": {"on_each_member's_sign": {"agree": 3, "disagree": 0}, "on_each_pair's_order": {"agree": 3, "disagree": 0}, "mean_difference": 0.287, "mean_absolute_difference_as_percent_of_the_mean_size": 10.9, "mean_absolute_difference_in_changes_between_members_as_percent_of_their_mean_size": 36.5}, "LDA against r²SCAN+rVV10": {"on_each_member's_sign": {"agree": 3, "disagree": 0}, "on_each_pair's_order": {"agree": 3, "disagree": 0}, "mean_difference": 0.467, "mean_absolute_difference_as_percent_of_the_mean_size": 17.8, "mean_absolute_difference_in_changes_between_members_as_percent_of_their_mean_size": 51.6}}}, {"quantity": "the wurtzite phase's d33 with its plane clamped, in pm/V", "methods_and_checks": ["DFT, for one domain at 0 K, from structures that the learned potential PET-MAD proposed. Each functional has its own relaxations. Against measurements, the constants d of stress-free cells in r²SCAN+rVV10 had errors of −22 to +28% (9 values) in AlN and its alloys."], "members": [{"member": "Hf", "r²SCAN+rVV10": 20.24, "r²SCAN": 19.27, "PBEsol": 29.15, "LDA": 31.26, "HSE06": 20.78}, {"member": "Ti", "r²SCAN+rVV10": 25.41, "r²SCAN": 22.88, "HSE06": 25.3}, {"member": "Si", "r²SCAN+rVV10": 9.65, "r²SCAN": 9.29, "PBEsol": 11.53, "LDA": 11.77, "HSE06": 9.77}, {"member": "Ge", "r²SCAN+rVV10": 10.88, "r²SCAN": 10.45, "PBEsol": 13.01, "LDA": 13.23, "HSE06": 10.9}], "agreement": {"margin": 0.05, "all methods": {"on_each_member's_sign": {"agree": 4, "disagree": 0}, "on_each_pair's_order": {"agree": 6, "disagree": 0}}, "r²SCAN against r²SCAN+rVV10": {"on_each_member's_sign": {"agree": 4, "disagree": 0}, "on_each_pair's_order": {"agree": 6, "disagree": 0}, "mean_difference": -1.07, "mean_absolute_difference_as_percent_of_the_mean_size": 6.5, "mean_absolute_difference_in_changes_between_members_as_percent_of_their_mean_size": 12.4}, "HSE06 against r²SCAN+rVV10": {"on_each_member's_sign": {"agree": 4, "disagree": 0}, "on_each_pair's_order": {"agree": 6, "disagree": 0}, "mean_difference": 0.143, "mean_absolute_difference_as_percent_of_the_mean_size": 1.2, "mean_absolute_difference_in_changes_between_members_as_percent_of_their_mean_size": 3.6}, "PBEsol against r²SCAN+rVV10": {"on_each_member's_sign": {"agree": 3, "disagree": 0}, "on_each_pair's_order": {"agree": 3, "disagree": 0}, "mean_difference": 4.31, "mean_absolute_difference_as_percent_of_the_mean_size": 31.7, "mean_absolute_difference_in_changes_between_members_as_percent_of_their_mean_size": 66.4}, "LDA against r²SCAN+rVV10": {"on_each_member's_sign": {"agree": 3, "disagree": 0}, "on_each_pair's_order": {"agree": 3, "disagree": 0}, "mean_difference": 5.16, "mean_absolute_difference_as_percent_of_the_mean_size": 38.0, "mean_absolute_difference_in_changes_between_members_as_percent_of_their_mean_size": 84.0}}}, {"quantity": "the wurtzite phase's thickness coupling kt², in %", "methods_and_checks": ["DFT, for one domain at 0 K, from structures that the learned potential PET-MAD proposed. Each functional has its own relaxations. Against measurements, the coupling of stress-free cells in r²SCAN+rVV10 had errors of −4 to +94% (7 values) in AlN and its alloys."], "members": [{"member": "Hf", "r²SCAN+rVV10": 29.0, "r²SCAN": 27.4, "PBEsol": 37.1, "LDA": 40.0, "HSE06": 29.8}, {"member": "Ti", "r²SCAN+rVV10": 33.8, "r²SCAN": 30.3, "HSE06": 33.7}, {"member": "Si", "r²SCAN+rVV10": 15.5, "r²SCAN": 14.6, "PBEsol": 17.9, "LDA": 19.2, "HSE06": 16.0}, {"member": "Ge", "r²SCAN+rVV10": 17.5, "r²SCAN": 16.5, "PBEsol": 20.1, "LDA": 21.4, "HSE06": 17.9}], "agreement": {"margin": 0.15, "all methods": {"on_each_member's_sign": {"agree": 4, "disagree": 0}, "on_each_pair's_order": {"agree": 6, "disagree": 0}}, "r²SCAN against r²SCAN+rVV10": {"on_each_member's_sign": {"agree": 4, "disagree": 0}, "on_each_pair's_order": {"agree": 6, "disagree": 0}, "mean_difference": -1.75, "mean_absolute_difference_as_percent_of_the_mean_size": 7.3, "mean_absolute_difference_in_changes_between_members_as_percent_of_their_mean_size": 12.7}, "HSE06 against r²SCAN+rVV10": {"on_each_member's_sign": {"agree": 4, "disagree": 0}, "on_each_pair's_order": {"agree": 6, "disagree": 0}, "mean_difference": 0.4, "mean_absolute_difference_as_percent_of_the_mean_size": 1.9, "mean_absolute_difference_in_changes_between_members_as_percent_of_their_mean_size": 4.2}, "PBEsol against r²SCAN+rVV10": {"on_each_member's_sign": {"agree": 3, "disagree": 0}, "on_each_pair's_order": {"agree": 3, "disagree": 0}, "mean_difference": 4.37, "mean_absolute_difference_as_percent_of_the_mean_size": 21.1, "mean_absolute_difference_in_changes_between_members_as_percent_of_their_mean_size": 42.2}, "LDA against r²SCAN+rVV10": {"on_each_member's_sign": {"agree": 3, "disagree": 0}, "on_each_pair's_order": {"agree": 3, "disagree": 0}, "mean_difference": 6.2, "mean_absolute_difference_as_percent_of_the_mean_size": 30.0, "mean_absolute_difference_in_changes_between_members_as_percent_of_their_mean_size": 54.1}}}, {"quantity": "the wurtzite phase's C33, in GPa", "methods_and_checks": ["DFT, for one domain at 0 K, from structures that the learned potential PET-MAD proposed. Each functional has its own relaxations. Against measurements, the stiffness of stress-free cells in r²SCAN+rVV10 had errors of −16 to +14% (19 values) in AlN and its alloys."], "members": [{"member": "Hf", "r²SCAN+rVV10": 169.0, "r²SCAN": 171.0, "PBEsol": 138.0, "LDA": 138.0, "HSE06": 166.0}, {"member": "Ti", "r²SCAN+rVV10": 141.0, "r²SCAN": 148.0, "HSE06": 141.0}, {"member": "Si", "r²SCAN+rVV10": 224.0, "r²SCAN": 225.0, "PBEsol": 200.0, "LDA": 205.0, "HSE06": 222.0}, {"member": "Ge", "r²SCAN+rVV10": 209.0, "r²SCAN": 210.0, "PBEsol": 186.0, "LDA": 191.0, "HSE06": 208.0}], "agreement": {"margin": 1.5, "all methods": {"on_each_member's_sign": {"agree": 4, "disagree": 0}, "on_each_pair's_order": {"agree": 6, "disagree": 0}}, "r²SCAN against r²SCAN+rVV10": {"on_each_member's_sign": {"agree": 4, "disagree": 0}, "on_each_pair's_order": {"agree": 6, "disagree": 0}, "mean_difference": 2.75, "mean_absolute_difference_as_percent_of_the_mean_size": 1.5, "mean_absolute_difference_in_changes_between_members_as_percent_of_their_mean_size": 6.6}, "HSE06 against r²SCAN+rVV10": {"on_each_member's_sign": {"agree": 4, "disagree": 0}, "on_each_pair's_order": {"agree": 6, "disagree": 0}, "mean_difference": -1.5, "mean_absolute_difference_as_percent_of_the_mean_size": 0.8, "mean_absolute_difference_in_changes_between_members_as_percent_of_their_mean_size": 3.5}, "PBEsol against r²SCAN+rVV10": {"on_each_member's_sign": {"agree": 3, "disagree": 0}, "on_each_pair's_order": {"agree": 3, "disagree": 0}, "mean_difference": -26.0, "mean_absolute_difference_as_percent_of_the_mean_size": 13.0, "mean_absolute_difference_in_changes_between_members_as_percent_of_their_mean_size": 14.5}, "LDA against r²SCAN+rVV10": {"on_each_member's_sign": {"agree": 3, "disagree": 0}, "on_each_pair's_order": {"agree": 3, "disagree": 0}, "mean_difference": -22.7, "mean_absolute_difference_as_percent_of_the_mean_size": 11.3, "mean_absolute_difference_in_changes_between_members_as_percent_of_their_mean_size": 23.6}}}]}